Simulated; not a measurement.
{"formula": "Hf2Zn3Ga", "space_group": "Pmm2", "property": "relaxed structure and formation energy", "method": {"name": "r²SCAN", "program": "dft", "known_error": "On alloys and other crystals with few anions or none in our tests, it missed measured formation enthalpies by 0.05 eV per atom and volumes by 1.5% on average. Its competing phases and elements may have used any of our builds. Put on one zero, their energies agreed within 0.13 meV per atom in nine of ten, but about one magnetic run in fifty ended in another state."}, "notes": ["A learned potential took the relaxation's first steps, and DFT finished it. No distortion of lower symmetry was looked for, except any that an order of spins or orbitals brings, so the crystal may be unstable against one.", "The values with spin–orbit coupling rest on a further run, with no atom moved. All the others leave it out.", "The hull is built from a list of measured and predicted phases of these elements, in the same method. Most of those were relaxed by a learned potential and then loosely by DFT, which in a few left the potential's cell as it was.", "In our tests the cohesive energies of 22 transition metals missed by 0.4 eV per atom on average, and a compound carries its elements' errors in proportion.", "The states at the Fermi level are averaged over about 0.1 eV.", "A label such as Hf1 counts that element's sites, in the structure's order.", "The formation energy is relative to hcp Hf, hcp Zn and α-Ga."], "structure": {"cell": {"a": 3.154, "b": 4.264, "c": 7.374}, "sites": [["Hf", "1a", 0, 0, 0], ["Hf", "1b", 0, 0.5, 0.4982], ["Zn", "1c", 0.5, 0, 0.3363], ["Zn", "1c", 0.5, 0, 0.6676], ["Zn", "1d", 0.5, 0.5, 0.8287], ["Ga", "1d", 0.5, 0.5, 0.1645]], "relaxed_in": "r²SCAN", "before_relaxation": {"source": "a calculated one from the Alexandria database", "space_group": "Pmm2", "cell": {"a": 3.157, "b": 4.319, "c": 7.469}, "sites": [["Hf", "1a", 0, 0, 0], ["Hf", "1b", 0, 0.5, 0.4971], ["Zn", "1c", 0.5, 0, 0.3355], ["Zn", "1c", 0.5, 0, 0.6672], ["Zn", "1d", 0.5, 0.5, 0.8284], ["Ga", "1d", 0.5, 0.5, 0.1634]]}}, "values": {"formation_energy_eV_per_atom": -0.371, "energy_above_hull_meV_per_atom": 6, "cohesive_energy_eV_per_atom": 3.7, "band_gap_eV": 0.0, "states_at_fermi_level_per_eV_per_atom": 0.39, "unenhanced_sommerfeld_coefficient_mJ_per_K2_per_mol_of_atoms": 0.91, "density_g_per_cm3": 10.43, "volume_Å3_per_atom": 16.53, "magnetic_order": "none", "formation_energy_with_spin_orbit_eV_per_atom": -0.369, "band_gap_with_spin_orbit_eV": 0.0, "states_at_fermi_level_with_spin_orbit_per_eV_per_atom": 0.39, "dimensions_of_bonding": 3, "is_polar": true, "nearest_neighbours_Å": {"Zn–Zn": 2.44, "Zn–Ga": 2.48, "Hf–Zn": 2.9}, "neighbours": {"Hf1": "8 Zn (2 at 2.91 and 6 at 2.94 Å), 4 Ga at 2.92 Å and 2 Hf at 3.15 Å", "Hf2": "10 Zn (2 at 2.90, 4 at 2.91 and 4 at 2.93 Å), 2 Ga at 2.92 Å and 2 Hf at 3.15 Å", "Zn1": "3 Zn (1 at 2.44 and 2 at 3.15 Å), 2 Ga at 2.48 Å and 6 Hf (4 at 2.91 and 2 at 2.94 Å)", "Zn2": "5 Zn (3 at 2.44 and 2 at 3.15 Å) and 6 Hf (2 at 2.91 and 4 at 2.93 Å)", "Zn3": "4 Zn (2 at 2.44 and 2 at 3.15 Å), 1 Ga at 2.48 Å and 6 Hf (2 at 2.90 and 4 at 2.94 Å)", "Ga": "3 Zn at 2.48 Å, 6 Hf at 2.92 Å and 2 Ga at 3.15 Å"}, "lowest_mixture_of_other_formulas": [{"formula": "Hf3Zn4Ga2", "space_group": "C2/m", "share_of_atoms": 0.75, "formation_energy_eV_per_atom": -0.402, "structure_is_from": "Alexandria"}, {"formula": "HfZn2", "space_group": "Fd-3m", "share_of_atoms": 0.25, "formation_energy_eV_per_atom": -0.288, "structure_is_from": "the Materials Project"}], "energy_above_that_mixture_meV_per_atom": 3}, "notes_on_the_results": {"notes": ["The crystal lies 6 meV per atom above another structure of this formula, one from Alexandria in space group Fmmm. That structure has a formation energy of −0.376 eV per atom and 16.5 Å³ per atom, and is listed with 12 atoms in its primitive cell. On its own mesh of k-points, that structure's gap is zero in r²SCAN.", "No lower state came from starting with parallel or opposed spins."]}, "run_times": {"relaxation_and_ground_state": ["The learned potential PET-MAD, first guess at the structure, which DFT may not use (6 atoms): 23 s on 4 vCPUs (AMD EPYC).", "r²SCAN single point, 11 runs: from 10 s (6 atoms, 336 k-points, light settings) to 23 s (12 atoms, 168 k-points, spin-polarised, light settings) on 4 vCPUs (AMD EPYC), summing to 3.0 min.", "r²SCAN single point, 2 runs (12 atoms, spin-polarised, light settings): 13 s (160 k-points) and 14 s (189 k-points) on 16 vCPUs (AMD EPYC).", "r²SCAN relaxation (6 atoms, 378 k-points, 5 steps): 19 s on 4 vCPUs (AMD EPYC).", "r²SCAN single point with band energies (6 atoms, 432 k-points, bands at 366 k-points): 11 s on 16 vCPUs (AMD EPYC).", "r²SCAN single point with density of states (6 atoms, 216 k-points, 1,728-point k-mesh for the density of states): 25 s on 4 vCPUs (AMD EPYC).", "r²SCAN+SOC single point with density of states (6 atoms, 216 k-points, 1,728-point k-mesh for the density of states): 19 s on 16 vCPUs (AMD EPYC).", "Together these used 32 vCPU-minutes."]}}